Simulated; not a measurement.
{"material": "amorphous SiO₂/largely crystalline HfO₂ with an oxide layer of 50% Gd and 50% Yb", "family": "dipole layers between amorphous silica and largely crystalline hafnia", "design": {"dopant": "Gd", "codopant": "Yb", "share": 50}, "added_cations_1e14_per_cm2": {"Gd": 3.63, "Yb": 3.63}, "method": "Learned potentials made this structure. NEP89 quenched the two films, and PET-MAD relaxed them, and then, with every mass set to 25 u, melted the middle of the stack at 5000 K, held it at 3200 K for 4.5 ps, cooled it to 1400 K in 9 ps and then to 100 K, and relaxed it. r²SCAN in VASP at 420 eV (PAW, Γ point, dipole correction) then relaxed it for up to 12 steps, towards 0.12 eV/Å. Atoms tagged 0 stayed where the potentials put them, and those tagged 2 moved as one body. A threshold shift is the vacuum step of a blank, which is the same stack with a layer of HfO₂, less this stack's. The learned potential is poor for open 4f shells, so it melted Y in place of Gd, and only the DFT relaxation tells the two apart. There Gd is trivalent, with its 4f electrons held in the core, so their levels are left out of the gap. The learned potential is poor for open 4f shells, so it melted Lu in place of Yb, and only the DFT relaxation tells the two apart. There Yb is trivalent, with its 4f electrons held in the core, so their levels are left out of the gap. Our DFT code has no PAW file of Eu, Gd or Yb with 4f in the core, so VASP calculated these cells. The undoped ones are our DFT code's.", "check_against_measurements": "This method missed its check: for six elements, differences between mean shifts were 0.32 V off, where 0.25 was allowed and predicting no change gives 0.44. That supports a large change's direction, and not its size. The other quantities are unchecked. Measured with Gd alone, in other stacks: about −0.35 V from a cap of unknown dose, though +0.11 V without the gate's silicon overlayer (Caraveo-Frescas et al., Applied Physics Letters, 2012). No measured shift was compared for Yb.", "limits": "There is no silicon channel, gate metal or fixed charge, and the layer was put at the interface by hand. The potentials have no explicit long-range electrostatics. PET-MAD's energies favour large dipoles more than r²SCAN's do, so it probably exaggerates differences between layers. The slab's free faces can set its gap. The melt's height is fixed by an assumed volume for each oxide, which the added thickness mostly repeats.", "note": "This is one small glass. Its step scatters from glass to glass by 0.6 to 1.2 V, depending on the layer, so only the mean of many is a prediction. A state's shares are of its weight inside VASP's PAW spheres, and another division would give other shares.", "zero_of_the_shifts": "The blank only adds HfO₂ to HfO₂, which should shift nothing, yet its vacuum step lies 0.26 ± 0.05 V from that of the stack with no layer, for an unknown cause. So the zero of these shifts is unsure by about that much, and those from the blank were mostly more negative than the measured ones.", "threshold_shift_of_all_cells_V": {"mean": -0.424, "standard_error": 0.083, "cells": 128, "mean_from_the_stack_with_no_layer": -0.159}, "r2SCAN": {"vacuum_step_hafnia_less_silica_eV": 0.012, "slab_gap_eV": 3.452, "highest_filled_state_shares": {"O": 0.9, "Si": 0.0, "Hf": 0.08, "Gd": 0.01, "Yb": 0.0}, "lowest_empty_state_shares": {"O": 0.55, "Si": 0.33, "Hf": 0.01, "Gd": 0.04, "Yb": 0.07}, "threshold_shift_V": -1.605, "largest_force_left_eV_per_angstrom": 0.141, "dopants": {"Gd": {"effective_coordination_number": 5.35, "oxygen_bond_angstrom": 2.282, "share_of_its_oxygens_on_Si": 0.12, "share_of_its_oxygens_on_Hf": 0.56}, "Yb": {"effective_coordination_number": 4.97, "oxygen_bond_angstrom": 2.207, "share_of_its_oxygens_on_Si": 0.07, "share_of_its_oxygens_on_Hf": 0.67}}, "Si_O_Si_bridges": 47, "oxygens_on_one_Si": 2, "O_O_bonds": 0}, "structure_from_the_learned_potentials": {"cell_angstrom": [10.5, 10.5, 29.0], "elements": "O O O Si O O Si O O Si Si Si O O Si Si O Si O Si O Si Si Si O O Si O Si O O O Si Si O O Si O O Si O O Si O O O O O O O O O O Si O Si Si O O Si O O O O O O O O Si O O O O O O O Hf Hf Hf Hf Hf Hf O Hf O Hf O O O O Hf O Hf O O O Hf O O Hf O O O O O O Hf Hf O O O O Hf Hf O O O O O O O O O O Hf O O O O O Hf Hf Hf Hf O Hf O Hf O O O O O Hf O Gd O O O Yb Gd Gd Yb O O Yb Gd O O O O O O Yb", "tags": "10010000100000111011110111110010001010000100001011110011000110000111010121122221211111121222112222112211111121212121211121222121221122221212122111111111111111111111", "positions_angstrom": [[1.536, 10.274, 12.712], [1.394, 6.51, 7.41], [8.62, 4.161, 5.153], [0.499, 6.513, 10.992], [8.257, 10.079, 8.693], [5.277, 7.773, 5.625], [3.845, 8.242, 6.193], [9.301, 0.424, 6.591], [5.037, 8.388, 10.105], [4.896, 7.31, 8.903], [1.675, 0.043, 8.778], [8.517, 4.153, 8.281], [9.757, 8.275, 7.324], [2.667, 0.768, 7.742], [8.447, 9.918, 10.401], [7.07, 2.235, 11.026], [5.727, 2.27, 11.983], [6.628, 7.547, 6.479], [4.299, 5.96, 9.603], [2.742, 0.24, 11.787], [4.063, 2.244, 9.922], [7.471, 7.609, 12.238], [4.367, 3.67, 6.196], [4.663, 8.321, 11.676], [9.857, 9.881, 11.294], [9.876, 5.477, 11.577], [8.38, 4.971, 11.182], [0.741, 7.763, 11.985], [2.022, 5.938, 6.028], [6.277, 7.185, 8.046], [7.814, 8.492, 10.885], [3.202, 4.806, 6.061], [3.911, 0.792, 6.731], [8.727, 9.536, 7.242], [6.539, 2.592, 9.522], [3.847, 7.892, 7.797], [0.264, 9.227, 12.546], [3.892, 2.138, 5.773], [4.679, 3.568, 7.785], [0.535, 7.675, 8.131], [0.061, 2.708, 6.322], [8.056, 3.414, 11.597], [7.195, 4.681, 5.823], [7.486, 8.92, 6.411], [1.434, 8.998, 8.375], [0.747, 5.16, 5.311], [0.03, 9.126, 14.149], [3.81, 9.864, 5.95], [0.032, 7.089, 9.556], [7.683, 0.745, 10.987], [5.977, 8.25, 12.626], [3.183, 1.739, 12.278], [7.202, 4.192, 7.361], [10.064, 4.243, 5.972], [7.29, 6.025, 11.779], [3.48, 5.698, 10.997], [5.148, 2.332, 8.714], [7.341, 6.294, 5.762], [0.371, 0.977, 8.577], [4.228, 2.691, 11.47], [2.281, 0.114, 10.262], [2.702, 7.331, 5.438], [9.688, 4.899, 7.424], [8.979, 2.593, 8.398], [5.714, 4.137, 5.345], [1.88, 5.67, 10.809], [3.949, 4.278, 11.645], [8.262, 5.001, 9.591], [9.943, 1.676, 7.446], [3.804, 6.978, 11.959], [5.21, 1.019, 7.727], [4.029, 9.763, 12.083], [9.863, 0.954, 23.847], [1.039, 1.579, 18.259], [9.757, 1.973, 19.902], [1.114, 3.347, 21.831], [2.866, 4.764, 22.312], [1.114, 2.101, 23.419], [8.12, 7.346, 23.422], [9.994, 5.726, 18.308], [6.366, 4.765, 22.312], [8.083, 3.112, 19.676], [9.888, 4.506, 20.147], [8.109, 8.484, 19.77], [1.309, 6.611, 18.348], [2.807, 0.43, 18.431], [2.55, 0.928, 16.293], [8.125, 8.595, 21.84], [6.024, 0.838, 16.329], [1.116, 5.874, 22.032], [9.867, 10.01, 22.325], [1.117, 8.596, 21.839], [1.078, 3.088, 19.754], [9.698, 7.242, 19.611], [9.87, 8.642, 23.801], [2.865, 8.644, 23.795], [8.115, 2.099, 23.417], [2.863, 3.397, 23.787], [0.878, 4.152, 17.95], [6.179, 5.574, 18.427], [9.864, 3.395, 23.792], [4.614, 0.626, 22.028], [9.911, 9.734, 20.096], [8.066, 9.586, 18.08], [6.359, 9.735, 20.163], [6.551, 7.222, 19.563], [4.516, 8.201, 19.772], [2.804, 5.336, 17.613], [4.617, 5.878, 22.024], [1.386, 9.394, 17.939], [6.363, 3.395, 23.783], [4.739, 4.116, 18.042], [2.863, 10.012, 22.321], [6.293, 0.423, 18.361], [2.87, 6.201, 23.84], [6.333, 4.437, 20.197], [8.117, 0.622, 22.033], [8.078, 4.564, 18.139], [2.835, 4.375, 20.03], [2.791, 1.863, 19.972], [2.865, 0.956, 23.843], [6.62, 3.338, 15.496], [1.113, 0.624, 22.034], [4.612, 3.352, 21.829], [6.365, 10.013, 22.32], [8.096, 1.66, 18.012], [6.367, 6.202, 23.839], [2.932, 6.517, 16.132], [8.121, 3.347, 21.831], [8.118, 5.875, 22.028], [9.774, 0.467, 18.408], [4.499, 3.008, 19.781], [4.614, 2.102, 23.413], [4.618, 7.348, 23.418], [9.866, 6.2, 23.844], [9.867, 4.762, 22.317], [6.322, 6.04, 16.532], [1.117, 7.347, 23.423], [9.588, 3.329, 15.603], [6.368, 8.644, 23.792], [2.866, 9.734, 20.124], [4.616, 8.6, 21.836], [6.363, 0.955, 23.841], [1.237, 8.188, 19.674], [9.29, 6.592, 16.651], [8.056, 4.998, 15.683], [7.83, 0.152, 14.358], [6.501, 8.583, 15.49], [3.704, 9.201, 15.058], [1.026, 2.602, 16.308], [8.644, 8.847, 15.382], [4.712, 7.725, 16.344], [1.733, 9.599, 15.631], [2.857, 7.275, 20.286], [9.979, 0.376, 16.377], [4.74, 2.708, 16.334], [5.708, 10.129, 14.406], [8.404, 7.625, 13.503], [4.39, 6.648, 18.364], [6.37, 1.936, 19.805], [2.84, 3.732, 16.247], [4.515, 1.576, 18.214], [4.592, 9.439, 18.113], [8.103, 1.727, 15.725]]}, "structure_after_r2SCAN": {"cell_angstrom": [10.5, 10.5, 29.0], "elements": "O O O Si O O Si O O Si Si Si O O Si Si O Si O Si O Si Si Si O O Si O Si O O O Si Si O O Si O O Si O O Si O O O O O O O O O O Si O Si Si O O Si O O O O O O O O Si O O O O O O O Hf Hf Hf Hf Hf Hf O Hf O Hf O O O O Hf O Hf O O O Hf O O Hf O O O O O O Hf Hf O O O O Hf Hf O O O O O O O O O O Hf O O O O O Hf Hf Hf Hf O Hf O Hf O O O O O Hf O Gd O O O Yb Gd Gd Yb O O Yb Gd O O O O O O Yb", "tags": "10010000100000111011110111110010001010000100001011110011000110000111010121122221211111121222112222112211111121212121211121222121221122221212122111111111111111111111", "positions_angstrom": [[1.471, 10.276, 12.64], [1.394, 6.51, 7.41], [8.62, 4.161, 5.153], [0.41, 6.559, 11.007], [8.257, 10.079, 8.693], [5.277, 7.773, 5.625], [3.845, 8.242, 6.193], [9.301, 0.424, 6.591], [5.043, 8.417, 10.06], [4.896, 7.31, 8.903], [1.675, 0.043, 8.778], [8.517, 4.153, 8.281], [9.757, 8.275, 7.324], [2.667, 0.768, 7.742], [8.391, 9.954, 10.366], [7.02, 2.24, 11.058], [5.622, 2.305, 11.95], [6.628, 7.547, 6.479], [4.259, 5.98, 9.6], [2.704, 0.266, 11.774], [4.006, 2.272, 9.872], [7.375, 7.636, 12.244], [4.367, 3.67, 6.196], [4.615, 8.373, 11.62], [9.859, 10.013, 11.103], [9.823, 5.486, 11.578], [8.332, 4.973, 11.194], [0.539, 7.833, 11.995], [2.022, 5.938, 6.028], [6.277, 7.185, 8.046], [7.838, 8.525, 10.934], [3.202, 4.806, 6.061], [3.911, 0.792, 6.731], [8.727, 9.536, 7.242], [6.51, 2.62, 9.541], [3.847, 7.892, 7.797], [0.113, 9.359, 12.428], [3.892, 2.138, 5.773], [4.679, 3.568, 7.785], [0.535, 7.675, 8.131], [0.061, 2.708, 6.322], [8.0, 3.421, 11.608], [7.195, 4.681, 5.823], [7.486, 8.92, 6.411], [1.434, 8.998, 8.375], [0.747, 5.16, 5.311], [-0.38, 9.52, 13.94], [3.81, 9.864, 5.95], [-0.008, 7.1, 9.539], [7.572, 0.738, 10.945], [5.884, 8.206, 12.559], [3.115, 1.786, 12.229], [7.202, 4.192, 7.361], [10.064, 4.243, 5.972], [7.253, 6.046, 11.762], [3.394, 5.762, 10.978], [5.148, 2.332, 8.714], [7.341, 6.294, 5.762], [0.371, 0.977, 8.577], [4.137, 2.754, 11.406], [2.261, 0.134, 10.249], [2.702, 7.331, 5.438], [9.688, 4.899, 7.424], [8.979, 2.593, 8.398], [5.714, 4.137, 5.345], [1.796, 5.73, 10.81], [3.854, 4.329, 11.612], [8.244, 4.985, 9.594], [9.943, 1.676, 7.446], [3.669, 7.084, 11.89], [5.21, 1.019, 7.727], [4.032, 9.847, 11.958], [9.295, 1.8, 23.358], [0.48, 2.395, 17.842], [9.194, 2.844, 19.447], [0.546, 4.193, 21.342], [2.298, 5.61, 21.824], [0.545, 2.948, 22.93], [7.551, 8.192, 22.934], [9.426, 6.546, 17.957], [5.797, 5.612, 21.823], [7.508, 3.951, 19.227], [9.328, 5.343, 19.704], [7.561, 9.317, 19.303], [0.732, 7.408, 17.971], [2.252, 1.271, 17.973], [1.959, 1.656, 15.879], [7.557, 9.442, 21.351], [5.53, 1.707, 15.884], [0.547, 6.721, 21.543], [9.298, 10.857, 21.836], [0.549, 9.442, 21.35], [0.535, 3.924, 19.288], [9.143, 8.084, 19.224], [9.301, 9.489, 23.313], [2.297, 9.491, 23.306], [7.547, 2.946, 22.928], [2.295, 4.243, 23.299], [0.319, 4.978, 17.499], [5.65, 6.387, 17.973], [9.296, 4.242, 23.304], [4.046, 1.472, 21.54], [9.335, 10.591, 19.628], [7.521, 10.422, 17.609], [5.823, 10.586, 19.69], [6.008, 8.079, 19.034], [3.96, 9.035, 19.313], [2.223, 6.231, 17.17], [4.048, 6.725, 21.535], [0.916, 10.16, 17.508], [5.794, 4.242, 23.294], [4.218, 4.949, 17.585], [2.295, 10.859, 21.833], [5.728, 1.276, 17.925], [2.302, 7.048, 23.352], [5.76, 5.282, 19.734], [7.549, 1.469, 21.544], [7.533, 5.401, 17.739], [2.274, 5.224, 19.524], [2.24, 2.718, 19.496], [2.296, 1.802, 23.355], [6.129, 4.172, 15.016], [0.544, 1.47, 21.545], [4.044, 4.199, 21.34], [5.796, 10.86, 21.832], [7.519, 2.513, 17.583], [5.798, 7.049, 23.351], [2.263, 7.575, 15.78], [7.552, 4.193, 21.342], [7.549, 6.722, 21.54], [9.188, 1.349, 17.995], [3.936, 3.849, 19.307], [4.045, 2.948, 22.924], [4.05, 8.195, 22.93], [9.297, 7.047, 23.356], [9.298, 5.608, 21.828], [5.756, 6.807, 16.069], [0.548, 8.194, 22.935], [9.111, 4.16, 15.175], [5.799, 9.491, 23.304], [2.324, 10.58, 19.664], [4.048, 9.447, 21.348], [5.794, 1.802, 23.353], [0.685, 9.019, 19.235], [8.664, 7.514, 16.407], [7.594, 5.922, 15.16], [7.477, 0.948, 13.95], [6.116, 9.378, 15.096], [3.344, 10.034, 14.633], [0.514, 3.414, 15.894], [8.23, 9.622, 15.25], [4.281, 8.548, 15.948], [1.391, 10.165, 15.29], [2.31, 8.127, 19.827], [9.406, 1.224, 15.996], [4.261, 3.607, 15.896], [5.341, 10.989, 14.025], [8.156, 7.648, 13.613], [3.841, 7.444, 17.937], [5.791, 2.784, 19.35], [2.312, 4.605, 15.812], [3.961, 2.408, 17.746], [4.079, 10.274, 17.664], [7.633, 2.575, 15.292]]}, "run_times": ["melt and quench of 2 cells with the learned potential PET-MAD, 64 runs (164 atoms): 2,868 to 4,470 s each on 4 vCPUs (AMD EPYC, Intel Xeon).", "r²SCAN relaxation in VASP, 128 runs (164 atoms): 917 to 5,126 s each on 16 vCPUs (AMD EPYC, Intel Xeon).", "HSE06 single point in VASP, 4 runs (164 atoms): 1,371 to 2,022 s each on 16 vCPUs (AMD EPYC, Intel Xeon)."]}